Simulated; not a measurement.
{"material": "amorphous In₆₄Sn₃₆ oxide", "family": "amorphous oxide semiconductors", "design": {"base": "Sn", "second": "In", "second_percent": 64, "third": null, "third_percent": 0, "fourth": null, "fourth_percent": 0}, "nominal_atomic_percent": {"In": 23.88, "O": 62.69, "Sn": 13.43}, "method": "One cell of this glass, which learned potentials quenched from the melt and DFT then relaxed. One cell's values scatter about the glass's. Springs kept the hot anions from pairing. So fast a quench leaves more disorder than a real glass has, and the composition may really crystallise or unmix. VASP then calculated the cells in r²SCAN+rVV10 at one k-point, without spin. A cell counts as relaxed if no force is over 0.15 eV/Å. A learned potential proposes how the ions follow a strain or a field, and directions in which it slides are pinned. That can leave one cell's modulus a fifth too high. The moduli are Voigt's averages, an upper bound. Neighbours are counted within 1.32 times the cation's usual distance to its three nearest anions, and their means are over the cations. The mean bond length averages each kind of bond's median. The formation energy is from the elements' crystals and molecules, whose runs had their own cutoff and k-meshes, with no correction. The electrons' responses are plain r²SCAN's. ε∞ is from our DFT code, by perturbation theory on a 3×3×3 mesh, with the cells as VASP had relaxed them. The ions' part of κ is VASP's, with Born charges from a finite field at one k-point. The spectrum is VASP's, of independent electrons on a 3×3×3 mesh, with the empty bands raised by HSE06's shift. Tauc's line is fitted where α is 30,000 to 200,000 per cm, and no gap is given where it ends well below the cells' lowest transitions. The index is at 633 nm, from our DFT code's ε∞, with that spectrum's dispersion.", "check_against_measurements": {"summary": "Against measurements on dense films and bulk glasses of oxides and oxynitrides, this method's mean error, and its root-mean-square error in a change, were: density 1% low and 5% (45 cases); Young's modulus 18% low and 21% (29 cases); index 1% high and 3% (34 cases); dielectric constant κ 3% low and 37% (76 cases); Tauc gap 13% low and 23% (31 cases, and 1 with no value). Over amorphous materials of all sorts, they were 1% high and 2% for 50 bond lengths, and 1% high and 13% for 53 coordination numbers. No formation energy or thermal conductivity was compared. Those cases had ε∞ from VASP's finite field at one k-point, so the index and κ with our DFT code's ε∞ haven't been compared with measurements.", "properties": {"density": {"bar": "met", "least_change_taken_as_resolved": "12%"}, "Young's modulus": {"bar": "missed, with an error in a change of 21% (23% among films), against a bar of 11% and 64% for predicting no change", "least_change_taken_as_resolved": "26%"}, "refractive index": {"bar": "missed, with an error in a change of 4.1% among films, against a bar of 3.5% and 19% for predicting no change", "least_change_taken_as_resolved": "7%"}, "dielectric constant κ": {"bar": "missed, with an error in a change of 37% (45% among films), against a bar of 15% and 90% for predicting no change", "least_change_taken_as_resolved": "57%"}, "mean bond length": {"bar": "missed, with an error in a change of 2.7% among films, against a bar of 2% and 22% for predicting no change", "least_change_taken_as_resolved": "4%"}, "mean coordination number": {"bar": "missed, with an error in a change of 13% (15% among films), against a bar of 10% and 69% for predicting no change", "least_change_taken_as_resolved": "17%"}}}, "atoms_in_the_cell": {"In": 24, "O": 62, "Sn": 13}, "density_g_per_cm3": 6.689, "youngs_modulus_gpa": 109.683, "mean_coordination": 5.676, "mean_bond_length_angstrom": 2.114, "formation_energy_ev_per_atom": -1.771, "static_dielectric_constant": 14.466, "refractive_index": 2.176, "bulk_modulus_gpa": 112.288, "shear_modulus_gpa": 41.012, "electronic_dielectric_constant": 4.404, "hse06_gap_between_levels_at_gamma_ev": 2.074, "failures": [], "structure_from_the_learned_potential": {"cubic_cell_side_angstrom": 10.957, "positions_angstrom": {"In": [[7.241, 1.369, 9.175], [5.663, 6.273, 5.58], [4.447, 9.372, 5.038], [4.597, 6.025, 10.622], [9.287, 2.218, 1.137], [7.944, 3.617, 3.775], [1.72, 0.649, 4.437], [3.774, 3.269, 9.159], [9.493, 1.0, 4.898], [2.896, 7.882, 1.727], [10.202, 7.391, 2.747], [6.695, 7.884, 2.154], [5.902, 2.91, 1.085], [0.838, 9.75, 6.81], [0.01, 1.099, 9.094], [8.06, 8.577, 4.988], [3.052, 7.451, 8.017], [1.456, 5.581, 10.001], [4.053, 0.106, 2.064], [1.174, 3.57, 6.686], [3.741, 3.372, 4.04], [10.551, 8.23, 9.982], [4.024, 1.153, 6.991], [9.573, 4.265, 8.678]], "O": [[6.024, 5.37, 7.491], [5.799, 7.343, 9.431], [1.401, 7.581, 9.249], [2.732, 10.447, 6.001], [8.306, 6.674, 1.825], [9.616, 0.163, 0.812], [10.123, 8.563, 7.295], [2.071, 9.514, 0.695], [8.435, 1.345, 2.992], [6.07, 10.929, 2.883], [1.139, 0.908, 10.885], [6.143, 7.887, 4.262], [9.881, 3.208, 4.513], [9.068, 0.288, 8.796], [2.353, 3.958, 2.535], [10.637, 8.639, 1.131], [0.177, 2.577, 2.007], [7.56, 2.077, 5.382], [3.05, 1.093, 8.852], [3.885, 1.186, 3.997], [5.528, 2.245, 8.22], [8.019, 2.989, 8.072], [7.023, 9.356, 0.62], [10.451, 5.312, 2.318], [3.835, 9.133, 8.947], [7.927, 3.852, 1.673], [7.215, 8.031, 6.922], [4.971, 7.635, 1.031], [9.836, 3.527, 10.627], [3.959, 7.555, 6.052], [8.532, 8.232, 9.34], [1.5, 7.407, 3.258], [9.686, 7.264, 4.791], [5.214, 4.088, 10.526], [3.651, 9.27, 3.157], [2.014, 3.569, 10.333], [1.431, 7.653, 6.343], [1.68, 2.773, 4.774], [6.571, 10.335, 8.732], [10.94, 10.597, 3.583], [2.001, 0.726, 2.302], [3.382, 5.59, 8.878], [8.439, 10.367, 5.933], [2.734, 6.199, 0.604], [0.489, 5.287, 7.815], [5.822, 2.98, 3.168], [3.971, 2.022, 1.059], [0.871, 10.138, 8.905], [5.498, 10.893, 5.914], [3.063, 3.117, 7.209], [7.913, 5.318, 9.901], [0.241, 0.639, 6.08], [5.053, 2.737, 5.675], [8.334, 9.135, 2.98], [7.242, 1.428, 0.353], [10.451, 6.155, 10.462], [10.789, 2.708, 7.947], [7.065, 4.791, 5.192], [8.905, 5.778, 7.315], [3.94, 5.431, 4.531], [0.869, 5.293, 5.137], [4.468, 10.553, 0.061]], "Sn": [[7.832, 10.741, 1.804], [0.445, 10.497, 1.601], [2.382, 6.642, 4.834], [9.063, 5.251, 0.642], [6.598, 3.497, 6.794], [8.316, 9.621, 7.839], [2.002, 2.51, 1.079], [0.48, 3.97, 3.468], [10.543, 6.655, 6.546], [5.626, 9.212, 10.119], [2.655, 10.466, 9.965], [5.94, 1.283, 4.442], [7.429, 6.623, 8.463]]}}, "structure_relaxed_by_dft": {"cubic_cell_side_angstrom": 10.952, "positions_angstrom": {"In": [[7.234, 1.374, 9.169], [5.661, 6.274, 5.578], [4.449, 9.367, 5.038], [4.597, 6.024, 10.616], [9.283, 2.218, 1.135], [7.947, 3.622, 3.775], [1.723, 0.642, 4.439], [3.768, 3.274, 9.148], [9.491, 0.994, 4.9], [2.894, 7.872, 1.72], [10.198, 7.381, 2.751], [6.689, 7.885, 2.153], [5.904, 2.912, 1.084], [0.841, 9.748, 6.812], [0.011, 1.106, 9.096], [8.054, 8.575, 4.987], [3.054, 7.445, 8.008], [1.453, 5.576, 9.984], [4.057, 0.103, 2.067], [1.164, 3.562, 6.666], [3.745, 3.37, 4.033], [10.547, 8.234, 9.99], [4.016, 1.15, 6.987], [9.567, 4.262, 8.674]], "O": [[6.017, 5.367, 7.491], [5.79, 7.342, 9.423], [1.388, 7.574, 9.22], [2.733, 10.433, 6.004], [8.295, 6.671, 1.83], [9.615, 0.161, 0.81], [10.113, 8.568, 7.278], [2.057, 9.493, 0.686], [8.439, 1.34, 2.994], [6.076, 10.932, 2.879], [1.141, 0.908, 10.884], [6.132, 7.89, 4.26], [9.882, 3.204, 4.518], [9.063, 0.296, 8.791], [2.356, 3.953, 2.524], [10.621, 8.637, 1.143], [0.178, 2.564, 2.007], [7.563, 2.08, 5.383], [3.056, 1.085, 8.854], [3.889, 1.175, 3.998], [5.524, 2.245, 8.218], [8.02, 2.991, 8.064], [7.011, 9.357, 0.618], [10.435, 5.297, 2.325], [3.832, 9.13, 8.937], [7.923, 3.853, 1.671], [7.206, 8.031, 6.92], [4.966, 7.62, 1.041], [9.838, 3.529, 10.622], [3.96, 7.552, 6.049], [8.529, 8.228, 9.335], [1.491, 7.404, 3.244], [9.673, 7.252, 4.791], [5.208, 4.085, 10.524], [3.643, 9.258, 3.159], [2.008, 3.563, 10.326], [1.425, 7.655, 6.321], [1.687, 2.766, 4.761], [6.568, 10.337, 8.725], [10.933, 10.582, 3.59], [2.005, 0.719, 2.307], [3.385, 5.583, 8.869], [8.434, 10.368, 5.931], [2.726, 6.188, 0.598], [0.492, 5.286, 7.804], [5.824, 2.982, 3.166], [3.978, 2.02, 1.057], [0.863, 10.134, 8.904], [5.502, 10.886, 5.918], [3.046, 3.1, 7.207], [7.906, 5.318, 9.904], [0.246, 0.649, 6.086], [5.047, 2.741, 5.67], [8.332, 9.133, 2.981], [7.241, 1.424, 0.355], [10.452, 6.164, 10.481], [10.795, 2.716, 7.956], [7.065, 4.801, 5.185], [8.904, 5.785, 7.324], [3.935, 5.432, 4.518], [0.875, 5.289, 5.121], [4.459, 10.536, 0.069]], "Sn": [[7.835, 10.732, 1.8], [0.444, 10.491, 1.606], [2.38, 6.646, 4.822], [9.059, 5.252, 0.644], [6.59, 3.498, 6.792], [8.313, 9.62, 7.837], [2.009, 2.505, 1.075], [0.485, 3.961, 3.461], [10.54, 6.66, 6.547], [5.626, 9.214, 10.103], [2.652, 10.457, 9.959], [5.944, 1.283, 4.445], [7.42, 6.621, 8.463]]}}, "run_times": ["melt and quench on the learned potential PET-MAD-S 1.6 (99 atoms): 5,874 s on 4 vCPUs (Intel Xeon).", "melt and quench on the learned potential PET-MAD-S 1.6, 2 runs (99 atoms): 2,923 to 5,347 s each on 16 vCPUs (AMD EPYC).", "r²SCAN response to a field in our DFT code, 4 runs (99 to 102 atoms): 30 to 36 s each on one H100."]}